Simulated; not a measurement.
{"formula": "Co4Ga3Al", "space_group": "P4/mmm", "property": "magnetic moments under pressure", "method": {"name": "r²SCAN, from cells of slightly less and more volume with the shape and atoms relaxed, at 0 K", "program": "dft", "known_error": "In our tests of r²SCAN on three strongly magnetic metals, the net moment's fall with pressure was within 12% of the measured one in two of them, but three times too small in YFe₂, and in 29 crystals whose d ln m/d ln V was 1 or more, another meta-GGA found no magnetic order in half, and typically differed by a factor of two in the rest."}, "notes": ["The remaining notes are on the crystal's structure and ground state.", "r²SCAN can give a metal moments that are too large, or that the real one lacks, and can choose the wrong order."], "structure": {"cell": {"a": 2.872, "c": 11.195}, "sites": [["Co", "2g", 0, 0, 0.1257], ["Co", "2g", 0, 0, 0.3747], ["Ga", "1c", 0.5, 0.5, 0], ["Ga", "2h", 0.5, 0.5, 0.2513], ["Al", "1d", 0.5, 0.5, 0.5]], "relaxed_in": "r²SCAN", "starting_structure": "a calculated one from the Alexandria database"}, "values": {"log_moment_slope_with_log_volume": 2.87, "hydrostatic_bulk_modulus_GPa": 185}, "ground_state": {"method": "r²SCAN", "program": "dft", "energy_above_hull_meV_per_atom": 0, "magnetic_order": "antiferromagnetic"}, "notes_on_the_results": {"notes": ["With 2% less and more volume (steps of 0.02 in ln V), and the shape and atoms relaxed, in the same magnetic order, the pressure changes by +3.89 and −3.52 GPa, which is a bulk modulus of 185 GPa. Each 1% of volume changes a by 0.36% and c by 0.27%.", "The integral of the spin density's size, which is 0.40 μB per atom, changes by −5.56% when squeezed and by +5.93% when stretched, so d ln m/d ln V is 2.87."]}, "run_times": {"this_property": ["r²SCAN relaxation in a fixed cell, 5 runs (8 atoms, 864 k-points, spin-polarised): from 17 s (2 steps) to 27 s (4 steps) on 16 vCPUs (AMD EPYC), summing to 1.8 min."]}}